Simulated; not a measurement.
{"formula": "Na4(O2)3", "space_group": "Cc", "property": "plasma frequency and Fermi velocity", "method": {"name": "r²SCAN", "program": "The DFT code and BoltzTraP2 26.3.1", "known_error": "In our tests on 28 metals, its plasma frequencies missed the measured ones by 13% in the median and were mostly too high, most of all in the magnets Fe and FeSn, at 1.7 and 2.6 times the measured."}, "notes": ["BoltzTraP2 interpolated the bands from 709 irreducible k-points. The sums over the Fermi surface are at 300 K, without spin–orbit coupling. The plasma frequency is Drude's, unscreened. All electrons are taken to have one mean free path λ, which isn't calculated. Correlations that make electrons heavier are left out.", "These are the figures of the magnetic order that is given, and can change much with that order.", "The remaining notes are on the crystal's structure and ground state.", "The crystal's structure is within 0.1 Å of space group R3c.", "r²SCAN can give a metal moments that are too large, or that the real one lacks, and can choose the wrong order."], "caution": "Some of these results are doubtful; see the notes after them.", "values": {"plasma_frequency_eV": 0.27, "rms_fermi_velocity_1e5_m_per_s": 0.57, "resistivity_times_mean_free_path_1e-16_ohm_m2": 413, "lowest_plasma_frequency_eV": 0.23, "highest_plasma_frequency_eV": 0.32, "resistivity_times_mean_free_path_along_best_axis_1e-16_ohm_m2": 291, "resistivity_times_mean_free_path_along_worst_axis_1e-16_ohm_m2": 553, "spin_polarisation_of_current_percent": -100}, "structure": {"cell": {"a": 7.783, "b": 11.274, "c": 6.413, "beta": 123.13}, "sites": [["Na", "4a", 0, 0.0005, 0], ["Na", "4a", 0.037, 0.4456, 0.3623], ["Na", "4a", 0.1544, 0.2604, 0.7746], ["Na", "4a", 0.3161, 0.2063, 0.3817], ["O", "4a", 0.1671, 0.376, 0.0999], ["O", "4a", 0.2751, 0.0049, 0.4452], ["O", "4a", 0.3546, 0.104, 0.0572], ["O", "4a", 0.3581, 0.365, 0.6666], ["O", "4a", 0.3708, 0.3606, 0.1742], ["O", "4a", 0.483, 0.2707, 0.8084]], "relaxed_in": "r²SCAN", "starting_structure": "a calculated one, made by putting other elements into a structure from the Materials Project or the Crystallography Open Database and relaxing it with the learned potential PET-OMat"}, "ground_state": {"method": "r²SCAN", "program": "dft", "energy_above_hull_meV_per_atom": 5, "magnetic_order": "ferromagnetic", "kind_of_order_is_decided_in_this_method": false}, "notes_on_the_results": {"notes": ["The plasma frequency is 0.32 eV at 15° from c, 0.24 at 15° from the normal to the bc plane and 0.23 along b, with a root mean square of 0.27.", "The resistivity times λ is 291 × 10⁻¹⁶ Ω m² at 15° from c, 494 at 15° from the normal to the bc plane and 553 along b, with a harmonic mean of 413.", "The mean plasma frequency is 0.00 eV for the majority spin and 0.27 eV for the minority spin, which add in squares. In these sums the two spins have 0.00 and 0.10 states per eV and atom. With one relaxation time, the current's spin polarisation is 100%, in favour of the minority spin.", "In this method it has few carriers, whose number rests on a slight overlap of the bands, so these figures are only rough.", "The remaining notes are on the crystal's structure and ground state.", "The crystal's relaxation began in space group I-43d with 20 atoms in the primitive cell, and didn't keep that symmetry.", "The magnetic order is undecided, since the lowest states are too close to rank with confidence.", "The crystal's O₂ or O₃ groups have unpaired electrons, which r²SCAN spreads into a band. The superoxides of K, Rb and Cs are really insulators (Kováčik et al., 2012, arXiv:1206.1423), and this crystal may well be one too."]}, "run_times": {"this_property": ["r²SCAN single point with band energies, 5 runs (20 atoms, 448 k-points, spin-polarised): from 94 s (bands at 320 k-points) to 2.7 min (bands at 709 k-points) on 16 vCPUs (Intel Xeon), summing to 9.2 min.", "BoltzTraP2, band interpolation and Boltzmann transport, 3 runs (20 atoms, 10 bands): from 5 s (104 irreducible k-points) to 7 s (709 irreducible k-points) on 4 vCPUs (Intel Xeon), summing to 17 s.", "Together these used 2.5 vCPU-hours."]}}